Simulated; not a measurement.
{"formula": "LaSc2MgCu4", "space_group": "R-3m", "property": "electric field gradients and quadrupole couplings", "method": {"name": "r²SCAN", "program": "dft", "known_error": "In our tests on 74 crystals, 83 quadrupole couplings of various elements lay typically 10% from the measured ones, and within 25% four times in five, though small ones can be far off."}, "notes": ["The gradients are for atoms at rest. Vzz is the tensor's principal value of largest size. A coupling is the size of eQVzz/h, for the isotope's tabulated quadrupole moment Q (Stone, IAEA, INDC(NDS)-0833, 2021). A site's number counts its element's sites in the structure's order."], "caution": "Some of these results are doubtful; see the notes after them.", "values": {"sites": {"La": {"Vzz_1e21_V_per_m2": -7.87, "asymmetry": 0.0, "isotope": "139La", "quadrupole_coupling_size_MHz": 39.2, "highest_NQR_line_MHz": 8.4}, "Sc": {"Vzz_1e21_V_per_m2": 4.98, "asymmetry": 0.0, "isotope": "45Sc", "quadrupole_coupling_size_MHz": 26.5, "highest_NQR_line_MHz": 5.68}, "Mg": {"Vzz_1e21_V_per_m2": -0.16, "asymmetry": 0.0, "isotope": "25Mg", "quadrupole_coupling_size_MHz": 0.749, "highest_NQR_line_MHz": 0.225}, "Cu1": {"Vzz_1e21_V_per_m2": 1.22, "asymmetry": 0.0, "Vzz_axis": "along c (towards a neighbouring Sc)", "isotope": "63Cu", "quadrupole_coupling_size_MHz": 6.49, "highest_NQR_line_MHz": 3.24}, "Cu2": {"Vzz_1e21_V_per_m2": 1.82, "asymmetry": 0.0, "Vzz_axis": "along c (towards a neighbouring Mg)", "isotope": "63Cu", "quadrupole_coupling_size_MHz": 9.69, "highest_NQR_line_MHz": 4.84}}}, "structure": {"cell": {"a": 4.556, "c": 25.467}, "sites": [["La", "3a", 0, 0, 0], ["Sc", "6c", 0, 0, 0.2342], ["Mg", "3b", 0, 0, 0.5], ["Cu", "6c", 0, 0, 0.1205], ["Cu", "6c", 0, 0, 0.4014]], "relaxed_in": "r²SCAN", "starting_structure": "a calculated one from the Alexandria database"}, "ground_state": {"method": "r²SCAN", "program": "dft", "energy_above_hull_meV_per_atom": 86, "magnetic_order": "none"}, "notes_on_the_results": {"notes": ["By Löwdin's projections, Cu1's d orbitals hold 9.72 electrons, and dxy + dx²−y² − (dxz + dyz)/2 − dz² is 0.00, with z along the axis of Vzz; Cu2's d orbitals hold 9.72 electrons, and dxy + dx²−y² − (dxz + dyz)/2 − dz² is −0.03, with z along the axis of Vzz. These counts move charge from anions to cations, so they compare only between sites with like neighbours, and to about 0.03 electron. A positive imbalance makes Vzz more positive, but uneven p orbitals, which aren't counted, often outweigh it.", "At La, Sc and Mg, a coarser mesh of k-points may change the gradient by up to a quarter, or by 0.04 × 10²¹ V/m² where it is small."]}, "run_times": {"this_property": ["r²SCAN single point with electric field gradients, 2 runs (8 atoms): 12 s (1,372 k-points) and 18 s (2,916 k-points) on 16 vCPUs (AMD EPYC).", "r²SCAN single point (8 atoms, 722 k-points): 28 s on 4 vCPUs (AMD EPYC).", "Together these used 9.9 vCPU-minutes."]}}